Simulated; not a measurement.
{"formula": "LaAuSn", "space_group": "F-43m", "property": "Mössbauer parameters", "of": {"nucleus": "119Sn"}, "method": {"name": "r²SCAN", "program": "dft", "known_error": "In our tests its isomer shifts missed 27 measured ones by 0.12 mm/s on average, and its splittings were typically a quarter off, and too large for tin(II)."}, "notes": ["The parameters are for atoms at rest. Velocities are for the γ ray of 23.87 keV.", "The isomer shift is against CaSnO₃ or SnO₂, from the density at the nucleus by a straight line that is fitted to the measured shifts of 27 sites. How well it ranks similar crystals hasn't been tested.", "The values leave out spin–orbit coupling.", "The remaining notes are on the crystal's structure and ground state.", "The ground state's two gaps alone don't show whether spin–orbit coupling has inverted the bands.", "In an intermetallic compound, boride, carbide or silicide of a transition metal, the gap in r²SCAN can be too wide as well as too narrow.", "With spin–orbit coupling a gap in r²SCAN is usually too narrow, unless the bands are inverted, so it needn't be nearer the real one than the gap without."], "values": {"sites": {"Sn": {"isomer_shift_mm_per_s": 1.96, "quadrupole_splitting_mm_per_s": 0}}}, "structure": {"cell": {"a": 6.967}, "sites": [["La", "4a", 0, 0, 0], ["Au", "4c", 0.25, 0.25, 0.25], ["Sn", "4b", 0.5, 0.5, 0.5]], "relaxed_in": "r²SCAN", "starting_structure": "a calculated one from the Open Quantum Materials Database"}, "ground_state": {"method": "r²SCAN", "program": "dft", "energy_above_hull_meV_per_atom": 0, "magnetic_order": "none"}, "notes_on_the_results": {"notes": ["By Löwdin's projections, Sn's valence shell holds 1.49 s and 3.09 p electrons. These counts move charge from anions to cations, so they compare only between sites with like neighbours, and to about 0.03 electron. In a few test crystals an s electron was worth about +3.6 mm/s of shift, and a p electron −0.4."]}, "run_times": {"this_property": ["r²SCAN single point with electric field gradients (3 atoms, 432 k-points): 5 s on 4 vCPUs (AMD EPYC).", "r²SCAN single point (3 atoms, 432 k-points): 5 s on 4 vCPUs (AMD EPYC).", "Together these used 40 vCPU-seconds."]}}